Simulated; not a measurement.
{"material": "amorphous Si₄₀Se₆₀", "family": "infrared chalcogenide glasses", "design": {"base": "Se", "second": "Si", "second_percent": 40, "third": null, "third_percent": 0, "fourth": null, "fourth_percent": 0}, "nominal_atomic_percent": {"Se": 60.0, "Si": 40.0}, "method": "One cell of this glass, which learned potentials quenched from the melt and DFT then relaxed. One cell's values scatter about the glass's. The melts were cooled under a load, which was chosen to bring six trial glasses near their measured densities. So fast a quench leaves more disorder than a real glass has, and the composition may really crystallise or unmix. VASP then calculated the cells in r²SCAN+rVV10 at one k-point, without spin. A learned potential proposes how the ions follow a strain or a field, and directions in which it slides are pinned. That can leave one cell's modulus a fifth too high. The moduli are Voigt's averages, an upper bound. Neighbours are counted within 0.4 Å of the sum of their covalent radii but not across four-membered rings, and their means are over the atoms. The mean bond length averages each kind of bond's median. The formation energy is from the elements' crystals and molecules, with no correction. The electrons' responses are plain r²SCAN's. The spectrum is of independent electrons on a finer mesh, with the empty bands raised by HSE06's shift. Tauc's line is fitted where α is 100,000 to 400,000 per cm. The index is at 1550 nm, from that spectrum alone. The index leaves out the defects' absorption, below the Tauc gap or under 0.25 eV in r²SCAN. A nearly gapless cell's index can be a fifth from the others'.", "check_against_measurements": {"summary": "Against measurements on chalcogenide films and glasses, this method's mean error, and its root-mean-square error in a change, were: density 3% low and 4% (32 cases, and 1 with no value); Young's modulus 14% low and 20% (32 cases); index 7% high and 11% (18 cases); dielectric constant κ 4% high and 24% (8 cases, and 2 with no value); Tauc gap 22% low and 29% (27 cases). Over amorphous materials of all sorts, they were 1% high and 2% for 50 bond lengths, and 1% high and 13% for 53 coordination numbers. Between like materials the Tauc gap did no better than predicting no change. There were too few cases to judge dielectric constant κ. No formation energy or thermal conductivity was compared.", "properties": {"density": {"bar": "met", "least_change_taken_as_resolved": "10%"}, "Young's modulus": {"bar": "missed, with an error in a change of 20%, against a bar of 13% and 44% for predicting no change", "least_change_taken_as_resolved": "22%"}, "refractive index": {"bar": "missed, with an error in a change of 11%, against a bar of 3.5% and 22% for predicting no change", "least_change_taken_as_resolved": "13%"}, "mean bond length": {"bar": "missed, with an error in a change of 2.7% among films, against a bar of 2% and 22% for predicting no change", "least_change_taken_as_resolved": "4%"}, "mean coordination number": {"bar": "missed, with an error in a change of 13% (15% among films), against a bar of 10% and 69% for predicting no change", "least_change_taken_as_resolved": "17%"}}, "failed": {"Tauc gap, between like materials": "an error in a change of 29%, against a bar of 9% and 24% for predicting no change"}}, "atoms_in_the_cell": {"Se": 60, "Si": 40}, "density_g_per_cm3": 3.304, "youngs_modulus_gpa": 16.765, "mean_coordination": 2.82, "mean_bond_length_angstrom": 2.305, "formation_energy_ev_per_atom": -0.319, "static_dielectric_constant": 7.118, "refractive_index": 2.258, "tauc_gap_ev": 2.304, "bulk_modulus_gpa": 13.185, "shear_modulus_gpa": 6.508, "electronic_dielectric_constant": 5.587, "hse06_gap_between_levels_at_gamma_ev": 1.14, "failures": [], "structure_from_the_learned_potential": {"cubic_cell_side_angstrom": 14.269, "positions_angstrom": {"Se": [[5.019, 11.771, 11.524], [6.543, 3.269, 5.123], [7.974, 13.821, 10.939], [0.881, 7.308, 3.561], [5.828, 5.986, 12.981], [1.14, 3.223, 12.892], [6.935, 12.126, 3.012], [2.584, 4.248, 4.109], [12.171, 6.908, 6.803], [11.033, 12.981, 9.284], [7.815, 10.959, 13.798], [2.597, 14.098, 11.718], [8.956, 3.716, 14.219], [3.96, 12.542, 8.291], [6.409, 0.39, 7.333], [13.981, 11.771, 3.3], [10.698, 6.102, 2.323], [3.054, 10.787, 5.413], [2.61, 3.132, 9.699], [8.847, 7.462, 13.989], [1.961, 10.195, 11.435], [8.389, 1.221, 2.411], [10.063, 0.024, 13.545], [7.978, 8.835, 3.229], [11.561, 9.275, 4.237], [1.776, 11.748, 0.552], [6.941, 5.595, 2.518], [3.991, 8.924, 14.219], [13.482, 10.465, 7.409], [11.165, 9.972, 12.678], [10.068, 6.493, 10.003], [8.201, 10.395, 10.211], [7.959, 6.702, 6.131], [4.676, 8.822, 8.312], [13.051, 4.668, 9.468], [13.89, 0.691, 10.518], [3.418, 5.444, 1.076], [4.825, 5.252, 7.78], [8.102, 3.701, 8.25], [2.367, 6.509, 11.69], [0.79, 13.712, 6.897], [10.022, 9.73, 7.661], [4.562, 7.547, 4.587], [6.359, 2.671, 11.338], [9.85, 1.518, 6.011], [10.506, 12.206, 2.135], [1.817, 6.965, 7.073], [11.827, 1.829, 2.513], [11.988, 5.182, 13.043], [13.934, 4.577, 1.518], [4.869, 2.521, 0.238], [13.582, 8.018, 10.347], [3.442, 0.124, 4.738], [11.551, 12.827, 5.751], [0.143, 8.469, 14.269], [1.115, 0.949, 1.342], [4.668, 13.052, 0.745], [6.808, 10.969, 6.273], [13.778, 4.252, 5.73], [10.45, 2.614, 11.02]], "Si": [[6.823, 4.83, 6.757], [8.606, 7.06, 1.977], [2.821, 4.265, 11.719], [11.67, 10.846, 8.791], [11.883, 9.149, 6.467], [11.79, 11.559, 3.898], [6.195, 1.238, 13.128], [7.759, 2.094, 6.658], [12.482, 10.006, 10.777], [4.957, 3.885, 12.669], [13.181, 10.353, 13.705], [13.767, 11.966, 1.027], [1.15, 5.784, 5.255], [6.926, 12.637, 0.798], [7.273, 11.789, 11.739], [4.643, 10.749, 7.059], [6.806, 7.122, 4.218], [1.114, 0.361, 4.782], [1.932, 9.762, 13.674], [13.746, 14.149, 0.109], [0.755, 2.672, 4.539], [7.821, 12.853, 7.139], [8.814, 13.374, 3.258], [12.185, 6.77, 9.087], [4.119, 7.187, 6.816], [11.782, 1.217, 0.293], [0.3, 13.53, 12.228], [1.547, 5.516, 2.33], [7.986, 0.4, 0.305], [2.824, 12.886, 6.335], [10.129, 5.654, 0.169], [8.792, 12.436, 9.287], [3.756, 6.789, 13.481], [1.465, 1.848, 11.157], [4.732, 13.635, 12.819], [9.416, 13.594, 5.518], [10.88, 2.941, 13.244], [14.037, 2.464, 2.428], [11.24, 4.727, 10.8], [14.222, 11.233, 11.776]]}}, "structure_relaxed_by_dft": {"cubic_cell_side_angstrom": 14.336, "positions_angstrom": {"Se": [[4.983, 12.196, 11.525], [6.694, 3.248, 5.055], [8.032, 14.021, 10.916], [0.852, 7.332, 3.512], [5.859, 6.225, 13.013], [1.36, 3.246, 13.022], [6.836, 12.28, 2.983], [2.741, 4.416, 4.046], [12.211, 6.848, 6.91], [11.057, 12.981, 9.305], [7.732, 11.285, 13.856], [2.226, 14.021, 11.933], [9.169, 3.747, 0.218], [3.99, 12.562, 8.174], [6.427, 0.29, 7.107], [14.028, 11.755, 3.248], [10.904, 6.277, 2.402], [3.088, 10.622, 5.442], [2.73, 2.959, 9.829], [8.992, 7.504, 14.136], [1.784, 10.415, 11.307], [8.676, 1.149, 2.624], [10.156, 14.232, 13.797], [8.138, 8.932, 3.366], [11.764, 9.205, 4.35], [1.782, 11.771, 0.518], [7.084, 5.718, 2.572], [3.961, 9.114, 13.929], [13.474, 10.394, 7.6], [11.117, 10.083, 12.834], [10.034, 6.406, 10.113], [8.137, 10.558, 10.312], [8.038, 6.677, 6.202], [4.772, 8.781, 8.349], [13.046, 4.615, 9.584], [13.694, 1.059, 10.648], [3.451, 5.687, 0.995], [4.832, 5.192, 7.656], [8.122, 3.606, 8.239], [2.438, 6.467, 11.554], [0.763, 13.594, 7.08], [9.994, 9.664, 7.725], [4.69, 7.675, 4.605], [6.775, 2.998, 11.542], [9.937, 1.371, 6.096], [10.438, 11.994, 2.229], [1.878, 7.005, 7.015], [11.997, 1.76, 2.595], [12.117, 5.155, 13.165], [14.079, 4.452, 1.586], [5.142, 2.75, 0.276], [13.456, 7.971, 10.534], [2.956, 14.047, 4.408], [11.635, 12.772, 5.772], [0.133, 8.502, 14.146], [1.11, 0.836, 1.203], [4.648, 13.526, 0.559], [6.854, 10.953, 6.255], [13.918, 4.27, 5.675], [10.404, 2.615, 11.269]], "Si": [[6.888, 4.78, 6.736], [8.782, 7.172, 2.075], [2.976, 4.22, 11.753], [11.598, 10.815, 8.881], [11.903, 9.094, 6.599], [11.859, 11.489, 3.924], [6.526, 1.453, 13.258], [7.831, 2.016, 6.612], [12.356, 9.976, 10.888], [5.156, 4.052, 12.741], [13.209, 10.403, 13.732], [13.843, 11.996, 0.982], [1.216, 5.798, 5.184], [6.816, 12.98, 0.793], [7.181, 12.06, 11.784], [4.69, 10.706, 7.071], [6.92, 7.211, 4.292], [0.751, 0.307, 4.988], [1.857, 9.894, 13.533], [13.728, 14.154, 0.024], [0.933, 2.633, 4.649], [7.859, 12.819, 7.161], [8.829, 13.302, 3.329], [12.152, 6.703, 9.19], [4.176, 7.205, 6.805], [11.84, 1.159, 0.388], [14.253, 13.674, 12.088], [1.594, 5.544, 2.295], [8.132, 0.563, 0.452], [2.702, 12.749, 6.258], [10.3, 5.716, 0.281], [8.783, 12.538, 9.347], [3.725, 6.929, 13.378], [1.459, 1.75, 11.307], [4.805, 14.28, 12.656], [9.489, 13.511, 5.586], [11.027, 2.97, 13.452], [14.256, 2.309, 2.506], [11.243, 4.679, 10.941], [14.064, 11.332, 11.731]]}}, "run_times": ["melt and quench on a learned NEP in LAMMPS, and an anneal on PET-MAD-S 1.6, 6 runs (100 atoms): 1,048 to 1,124 s each on 4 vCPUs (AMD EPYC).", "r²SCAN+rVV10 relaxation in VASP, 6 runs (100 atoms): 544 to 4,721 s each on 16 vCPUs (AMD EPYC, Intel Xeon).", "r²SCAN response to a field in VASP, 4 runs (100 atoms): 895 to 1,597 s each on 16 vCPUs (AMD EPYC, Intel Xeon).", "r²SCAN+rVV10 force constants in VASP, 4 runs (100 atoms): 420 to 1,050 s each on 16 vCPUs (AMD EPYC, Intel Xeon).", "r²SCAN+rVV10 elastic constants in VASP, 6 runs (100 atoms): 828 to 1,642 s each on 16 vCPUs (AMD EPYC, Intel Xeon).", "HSE06 levels in VASP, 4 runs (100 atoms): 131 to 189 s each on 16 vCPUs (AMD EPYC, Intel Xeon).", "r²SCAN optical spectrum in VASP, 4 runs (100 atoms): 361 to 516 s each on 16 vCPUs (AMD EPYC, Intel Xeon)."]}